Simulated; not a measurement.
{"subject": "ZnSe with As on 1.56% of the Se sites (3.4×10²⁰ cm⁻³)", "series": ["Dopants on 1.56% of the Se sites of ZnSe (3.4×10²⁰ cm⁻³)", "As on Se in ZnSe"], "host": {"name": "ZnSe", "space_group": "F-43m", "conventional_vectors_ang": {"a": [5.667, 0.0, 0.0], "b": [0.0, 5.667, 0.0], "c": [0.0, 0.0, 5.667]}, "about": "Its lattice was relaxed beforehand in our DFT code, with r²SCAN.", "conduction_edge_at": "Γ", "valence_edge_at": "Γ"}, "cell": {"about": "One neutral dopant in a periodic cell with the undoped lattice, so the dopants form an ordered array, all of them substitutional, with no pairs, clusters or compensating defects. It doesn't show whether so much can be dissolved, or how much of it would be active in a real sample. In particular, one neutral dopant can't form a negative DX centre by taking another's electron.", "formula": "Zn64Se63As", "nearest_dopants_apart_ang": 16.0, "vectors_ang": [[0.0, 11.333, 11.333], [11.333, 0.0, 11.333], [11.333, 11.333, 0.0]]}, "structure": {"method": "r²SCAN in VASP 6.6.1 (our patched build), on a k-mesh of 3×3×3, through Γ, with our own optimiser. PBEsol first relaxed 6 starts with no symmetry in a cell of 64 atoms: the dopant on its site, with its neighbours moved out or in, with a bond broken in either of two ways, and shaken. r²SCAN then relaxed the lowest few there, each with the symmetry that it nearly had, and the best once more with no symmetry and a bond stretched. The lowest, and up to three others that might be lower at this concentration, were then relaxed in this cell. A form with less symmetry is taken only if it's lower by about 0.03 eV. In r²SCAN, a dopant whose valence differs from the replaced atom's began with a moment, and unless one is given lost it, or was lower without it. A hybrid's own relaxation, which wasn't run, might trap a carrier that this leaves free.", "site": "Se site, beside 4 Zn", "point_group": "-43m", "keeps_the_site's_symmetry": true, "dopant's_move_ang": 0.0, "bonds_ang": ["Zn 2.390", "Zn 2.390", "Zn 2.390", "Zn 2.390"], "the_replaced_atom's_bonds_ang": ["Zn 2.454", "Zn 2.454", "Zn 2.454", "Zn 2.454"], "atoms_near_the_dopant_ang": ["As 0.000 0.000 0.000", "Zn 1.380 1.380 -1.380", "Zn -1.380 -1.380 -1.380", "Zn 1.380 -1.380 1.380", "Zn -1.380 1.380 1.380", "Se 2.838 2.838 -0.007", "Se -2.838 -2.838 -0.007", "Se 2.838 -0.007 2.838", "Se 0.007 -2.838 2.838", "Se -2.838 -0.007 -2.838", "Se 0.007 2.838 -2.838", "Se -0.007 2.838 2.838", "Se -2.838 0.007 2.838", "Se -2.838 2.838 0.007", "Se -0.007 -2.838 -2.838", "Se 2.838 0.007 -2.838", "Se 2.838 -2.838 0.007"]}, "lattice_strain": {"method": "r²SCAN in VASP 6.6.1 (our patched build): the doped cell's stress, less the undoped cell's and corrected for the plane waves' cutoff and the forces left on its atoms, over the host's stiffness. This is the strain that would free the cell, to first order, averaged over the dopant's orientations. It includes the free carriers' own effect. The bands below are at the undoped lattice, and the gap's further change is the undoped host's under this strain, in r²SCAN.", "known_error": "Against measured lattices, for 17 dopants in Si, Ge, diamond, GaAs, GaSb and two oxides, the median error in the strain over the dopants' density was 0.25 Å³, or 9%, with every sign right, which passed our check. In those oxides, Nb's in SrTiO₃ was 1% too large, and Sn's in In₂O₃ 37% too small. It has no layered host.", "mean_linear_strain_percent": -0.007, "linear_strain_over_the_dopants'_density_ang3": -0.21, "gap's_further_change_eV": 0.001}, "bands": {"method": "Each method is a self-consistent run in VASP 6.6.1 (our patched build) on the structure above, with a Gaussian smearing of 0.08 eV and no spin–orbit coupling. Our own script unfolds its orbitals by projecting them on the host's Bloch states. A doped cell's band edge is where most of the weight of the host's edge state has gone, so the dopant's own states may lie in the gap beyond it. Where the dopant splits degenerate states, an edge or valley is the mean of those that fold onto one k-point of the cell. Changes are from the same cell with no dopant, and an edge's own shift is against the mean potential at the cores of the host's atoms beyond the dopant's neighbours. A share on an atom is that of the weight within all the atoms' spheres. Carriers count as free where over half of their orbital (or 35%, if that gives a whole number of them) lies on the host's few states nearest the edge, or nearly all on its nearest dozen, and the edge itself holds some. Two filled orbitals that share one such state evenly count as one. The plane waves reach 430 eV, with the PAW files As_GW, Se_GW and Zn_GW. Levels are from the doped cell's valence edge, and their ranges are over the k-points that were run. The dopant's own are the states with over a quarter of their weight on it, within the energies that were looked at. For these levels, an edge that isn't well defined is taken as the undoped cell's, aligned by the potential at the cores, or, in a cell with no free carriers or partly filled band, as its lowest empty level, if that is higher.", "known_error": "Which of a dopant's carriers are bound, and its own levels, weren't checked against measurements, and one dopant in a cell can't be a mixture of charge states. Mo on 6.25% of In₂O₃'s In sites has no free electrons here in HSE06, though measured Mo-doped films have 2 to 5×10²⁰ cm⁻³. In our tests on F in ZnO and Al in Si, a cutoff of 620 eV with finer grids moved the meta-GGAs' change of gap, Fermi level and mass by at most 1%. For Al in 54 atoms of Si, a finer k-mesh moved HSE06's by 3%, 1% and under 1%. The array's shape matters. For 147 dopants in two shapes of cell, scaled to one concentration, r²SCAN's change of gap differed by a median of 0.012 eV (28% of it), and for one in ten by over 0.04 eV, or more than its own size.", "r²SCAN, a meta-GGA": {"k_mesh": "3×3×3, through Γ", "spin": "It was started with a moment, and lost it.", "outcome": "The dopant mixes so strongly with the host's valence band that its holes are neither clearly free nor clearly bound, so they are given no number, Fermi level or mass.", "undoped_gap_eV": 1.85, "conduction_edge": {"shift_eV": 0.036, "weight_kept_percent": 100, "on_the_dopant_percent": 0.6}, "valence_edge": {"note": "It isn't well defined, since the dopant spreads its weight over levels that lie well apart.", "split_between": [{"shift_eV": -0.172, "weight_percent": 33}, {"shift_eV": 0.153, "weight_percent": 66}]}, "valence_band_at_the_level_that_one_hole_for_each_dopant_would_reach": {"slope_over_the_undoped_band's": 0.77, "at_each_pair_of_k_points": [0.81, 0.77, 0.76, 0.75], "with_only_the_seven_nearest_put_down_to_the_array": 0.71, "with_the_array's_own_slowing": 0.58, "weight_kept_percent": 55, "on_the_dopant_percent": 15.0, "mostly_in_its_shell": "p", "on_the_replaced_atom_when_undoped_percent": 1.2}, "impurity_bands_in_the_gap": [{"mean_eV": 0.08, "range_eV": [0.05, 0.15], "filled_percent": 72, "on_the_dopant_percent": 15, "on_its_neighbours_percent": 12, "can_hold_electrons": 2}], "energies_looked_at_eV": [-0.9, 4.7], "notes": ["It may also have a state with a moment, as another method does. Their energies weren't compared."]}, "TASK, a meta-GGA made for band gaps": {"k_mesh": "3×3×3, through Γ", "spin": "It was started with a moment, and the array's moments are all parallel. An edge's level is the two spins' mean.", "outcome": "The dopant mixes so strongly with the host's valence band that its holes are neither clearly free nor clearly bound, so they are given no number, Fermi level or mass.", "undoped_gap_eV": 2.81, "conduction_edge": {"shift_eV": 0.03, "weight_kept_percent": 99, "on_the_dopant_percent": 0.6, "minority_spin_over_majority_eV": 0.001}, "valence_edge": {"note": "It isn't well defined, since the dopant spreads its weight over levels that lie well apart.", "split_in_the_minority_spin_between": [{"shift_eV": -0.162, "weight_percent": 39}, {"shift_eV": 0.187, "weight_percent": 60}]}, "impurity_bands_in_the_gap": [{"spin": "majority", "mean_eV": 0.07, "range_eV": [0.04, 0.14], "filled_percent": 85, "on_the_dopant_percent": 15, "on_its_neighbours_percent": 12, "can_hold_electrons": 1}, {"spin": "minority", "mean_eV": 0.09, "range_eV": [-0.02, 0.19], "filled_percent": 65, "on_the_dopant_percent": 19, "on_its_neighbours_percent": 15, "can_hold_electrons": 2}], "energies_looked_at_eV": [-1.0, 5.4]}, "LAK, a meta-GGA made for gaps and bonding": {"k_mesh": "3×3×3, through Γ", "spin": "It was started with a moment, and the array's moments are all parallel. An edge's level is the two spins' mean.", "outcome": "The dopant mixes so strongly with the host's valence band that its holes are neither clearly free nor clearly bound, so they are given no number, Fermi level or mass.", "undoped_gap_eV": 2.322, "conduction_edge": {"shift_eV": 0.035, "weight_kept_percent": 99, "on_the_dopant_percent": 0.6, "minority_spin_over_majority_eV": 0.003}, "valence_edge": {"note": "It isn't well defined, since the dopant spreads its weight over levels that lie well apart.", "split_in_the_minority_spin_between": [{"shift_eV": -0.147, "weight_percent": 41}, {"shift_eV": 0.191, "weight_percent": 58}]}, "impurity_bands_in_the_gap": [{"spin": "majority", "mean_eV": 0.06, "range_eV": [0.03, 0.13], "filled_percent": 88, "on_the_dopant_percent": 15, "on_its_neighbours_percent": 12, "can_hold_electrons": 1}, {"spin": "minority", "mean_eV": 0.1, "range_eV": [-0.01, 0.19], "filled_percent": 62, "on_the_dopant_percent": 19, "on_its_neighbours_percent": 16, "can_hold_electrons": 2}], "energies_looked_at_eV": [-0.9, 5.0]}, "no_result": {"HSE06": "It wasn't run in this cell."}}, "run_times": ["PBEsol relaxation of a doped cell in VASP, 6 runs (64 atoms): 471 to 810 s each on 8 vCPUs (AMD EPYC, Intel Xeon).", "r²SCAN relaxation of a doped cell in VASP, 4 runs (64 to 128 atoms): 1,782 to 14,353 s each on 32 vCPUs (AMD EPYC, Intel Xeon).", "r²SCAN bands of the doped cell in VASP, 2 runs (128 atoms): 3,381 to 4,467 s each on 32 vCPUs (AMD EPYC, Intel Xeon).", "r²SCAN bands of the undoped cell in VASP (128 atoms): 2,644 s on 32 vCPUs (Intel Xeon).", "r²SCAN bands of the undoped cell with carriers in a uniform background in VASP (128 atoms): 3,876 s on 32 vCPUs (AMD EPYC).", "TASK bands of the doped cell in VASP (128 atoms): 10,834 s on 32 vCPUs (AMD EPYC).", "TASK bands of the undoped cell in VASP (128 atoms): 9,332 s on 32 vCPUs (AMD EPYC).", "TASK bands of the undoped cell with carriers in a uniform background in VASP (128 atoms): 6,078 s on 32 vCPUs (AMD EPYC).", "LAK bands of the doped cell in VASP (128 atoms): 4,711 s on 32 vCPUs (AMD EPYC).", "LAK bands of the undoped cell in VASP (128 atoms): 3,837 s on 32 vCPUs (Intel Xeon).", "LAK bands of the undoped cell with carriers in a uniform background in VASP (128 atoms): 3,460 s on 32 vCPUs (AMD EPYC).", "r²SCAN stress of the doped cell in VASP (128 atoms): 15,597 s on 32 vCPUs (Intel Xeon).", "r²SCAN stress of the undoped cell in VASP (128 atoms): 3,725 s on 32 vCPUs (AMD EPYC)."]}